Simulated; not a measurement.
{"formula": "CsMnBi", "space_group": "P4/nmm", "property": "magnetic ordering temperature, exchange couplings and magnons", "method": {"name": "r²SCAN linear response, with a classical Monte Carlo", "program": "The DFT code and UppASD 6.0.2"}, "notes": ["The spins are turned slightly, with all the electrons free to relax, and the energy is mapped on E = −Σ J e·e over pairs of unit vectors, so a positive J favours parallel spins.", "The magnons are from linear spin-wave theory without anisotropy.", "The Curie–Weiss temperature is much rougher than an ordering temperature, and can have the wrong sign where couplings compete.", "A coupling's neighbours are the number of such pairs that an atom of its first site has, on average.", "With the same couplings, quantum spins S would have mean-field and Curie–Weiss temperatures (S + 1)/S times as large as these classical ones.", "The values leave out spin–orbit coupling.", "The remaining notes are on the crystal's structure and ground state.", "The ground state's two gaps alone don't show whether spin–orbit coupling has inverted the bands.", "Without spin–orbit coupling, the gap in r²SCAN+rVV10 of a compound of Pb, Bi or Po can be far wider than the real one, as it is in PbTe and Bi₂Te₃.", "With spin–orbit coupling a gap in r²SCAN+rVV10 is usually too narrow, unless the bands are inverted, so it needn't be nearer the real one than the gap without.", "r²SCAN+rVV10 can choose the wrong magnetic order, or give one to a crystal that really has none."], "caution": "Some of these results are doubtful; see the notes after them.", "structure": {"origin_choice": 2, "cell": {"a": 4.841, "c": 9}, "sites": [["Cs", "2c", 0.25, 0.25, 0.3549], ["Mn", "2a", 0.75, 0.25, 0], ["Bi", "2c", 0.25, 0.25, 0.825]], "relaxed_in": "r²SCAN+rVV10", "starting_structure": "a calculated one from the Materials Project"}, "values": {"neel_temperature_K": 230, "mean_field_temperature_K": 585, "curie_weiss_temperature_K": -938, "model_keeps_the_order": true, "magnon_bandwidth_meV": 63, "fastest_magnon_speed_km_per_s": 22, "slowest_magnon_speed_km_per_s": 6.2, "mean_spins_with_what_they_induce_μB": {"Mn": 4.79}, "chief_couplings": [{"pair": "Mn–Mn", "distance_Å": 3.42, "neighbours": 4, "spins": "opposed", "J_meV": -48.8}, {"pair": "Mn–Mn", "distance_Å": 4.84, "neighbours": 4, "spins": "parallel", "J_meV": -11.0}, {"pair": "Mn–Mn", "distance_Å": 6.85, "neighbours": 4, "spins": "parallel", "J_meV": -0.22}, {"pair": "Mn–Mn", "distance_Å": 9.0, "neighbours": 2, "spins": "opposed", "J_meV": -0.24}]}, "measured": ["The measured magnetic order is antiferromagnetic, in a pattern that doubles the cell along c, by neutron diffraction (Schucht et al., Zeitschrift für anorganische und allgemeine Chemie, 1999).", "A real order can be non-collinear, or repeat over a longer distance than any of the few arrangements that are calculated."], "ground_state": {"method": "r²SCAN+rVV10", "program": "dft", "energy_above_hull_meV_per_atom": 0, "magnetic_order": "antiferromagnetic"}, "notes_on_the_results": {"notes": ["In this calculation it is an insulator.", "All of one atom's couplings add up to: Mn +151 meV. In such a sum each counts as positive where it favours this order. The model fades them out between 7 and 14 Å, and each sum is of the faded ones, though the chief couplings are given whole. In the model, parallel spins lie 197 meV per spin above this order, with the structure held.", "In the model this order is stable against every small turn, so no spiral, canting or other order lies lower.", "In one direction its order has next to no stiffness, since its layers or chains are hardly coupled or since couplings cancel, and a lone layer or chain of such spins never quite orders. So the Monte Carlo's figure is only an estimate: the temperature at which the order spreads across the finite sample that was simulated, or across one of its layers. Whether and where the real crystal orders would depend on its anisotropy and on quantum fluctuations, which are left out.", "The response is on a k-mesh of 50 points, with a smearing of 0.05 eV.", "For Cr, Mn, Fe and Ni, r²SCAN's couplings are usually too strong (judging by Alaei et al., arXiv:2504.15764). Classical spins order too low, which partly hides that in the temperature."]}, "run_times": {"this_property": ["r²SCAN single point (12 atoms, 32 k-points, spin-polarised, light settings): 10 s on 4 vCPUs (AMD EPYC).", "r²SCAN single point with exchange couplings (12 atoms, 50 k-points, spin-polarised): 65 s on 16 vCPUs (Intel Xeon).", "UppASD, classical Heisenberg Monte Carlo temperature scan with the model's ground state and spin waves (4 spins and 212 couplings per cell, supercells of some thousands of spins): 4.3 min on 2 vCPUs (AMD EPYC).", "Together these used 27 vCPU-minutes."]}}